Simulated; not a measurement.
{"formula": "LaAuSb", "space_group": "P6_3/mmc", "property": "electron–phonon coupling and superconductivity", "method": {"name": "An attempt at harmonic phonons and their coupling to the electrons by linear response in r²SCAN, without spin–orbit coupling, and then at the isotropic Eliashberg equations, with an assumed μ* of 0.13, the conventional value (arXiv:cond-mat/9604124), which we take at the phonons' root mean square energy", "program": "dft", "known_error": "In our tests on 39 superconductors it gave 0.3 to 5.5 times the measured transition temperature, and typically 1.3 times, on 20 its λ was typically 1.5 times the value inferred from experiment, and a few metals that hardly superconduct, or don't, got transitions of up to 12 K. Those runs had passed the checks that this one failed."}, "notes": ["Spin–orbit coupling is left out, which may matter with Au.", "The second relaxation and the linear response have no dispersion forces."], "caution": "Some of these results are doubtful; see the notes after them.", "structure": {"cell": {"a": 4.662, "c": 16.991}, "sites": [["La", "2a", 0, 0, 0], ["La", "2b", 0, 0, 0.25], ["Au", "4f", "1/3", "2/3", 0.1611], ["Sb", "4f", "1/3", "2/3", 0.6115]], "relaxed_in": "r²SCAN+rVV10", "starting_structure": "a measured one from the Crystallography Open Database"}, "values": {"electron_phonon_coupling_lambda": null, "superconducting_temperature_K": null}, "ground_state": {"method": "r²SCAN+rVV10", "program": "dft", "energy_above_hull_meV_per_atom": 4, "magnetic_order": "none"}, "notes_on_the_results": {"notes": ["No value is given. It is a semimetal or a poor metal, with a plasma energy of 0.8 eV in r²SCAN, whose few carriers depend too much on the functional and the mesh.", "The run's numbers follow all the same. They may be far off.", "The DFT code relaxed the crystal again in r²SCAN, where its volume is 1.8% larger. Linear response gave its harmonic phonons and their coupling to the electrons, on a mesh that stands for a supercell 14 Å wide. The electrons' smearing of 0.4 eV, with which the phonons were calculated, can hide a weak charge-density wave. For the sums over the Fermi surface, the phonons and their coupling were interpolated onto a much denser mesh.", "Coupling: λ = 0.02, with 0.04 states per eV per atom at r²SCAN's Fermi level. The phonons that couple have a logarithmic mean of 9.6 meV and a root mean square of 11.8 meV, so λ⟨ω²⟩ = 3 meV². That product goes inversely as the mass of the atoms that move, so it weighs light atoms most, and compares the strength of scattering only between crystals of like masses. The highest phonon is 18.5 meV.", "Phonons under 9.9 meV give half of λ. By wavevector, the 3% of the zone that couples most strongly gives half. The three lowest of the 36 branches give 9%. By the atoms that move, La gives 0.01, Au gives 0.01 and Sb gives 0.01.", "Transition: the isotropic Eliashberg equations give none down to 0.1 K with an assumed repulsion of μ* = 0.13, or even 0.10.", "The coupling makes the electrons 1 + λ = 1.02 times as heavy, and with that their heat capacity over the temperature is γ = 0.26 mJ/(mol K²) per formula unit. The bands alone give a plasma energy of E = 0.8 eV and a Fermi speed of v = 0.42 × 10⁶ m/s, in the mean over directions. With no isotropic transition, no gap, penetration depth or coherence length is given.", "With an eighth of the points on the mesh for the Fermi surface, λ comes out 43% higher. The density of states on the mesh for the Fermi surface is 48% below the converged one, so λ is probably about as much too low. The figure that is given for the states at the Fermi level is the converged one, and not the mesh's. The phonons' own mesh wasn't refined. The phonons were calculated directly at none of the wavevectors that would double the primitive cell, so an instability there could be missed. The usual correction of the interpolated phonons, from a finer mesh of k-points, couldn't be had, so they are interpolated plainly, which can put λ a fifth or more off."]}, "run_times": {"this_property": ["r²SCAN single point, 3 runs (12 atoms): from 12 s (50 k-points) to 20 s (256 k-points) on 4 vCPUs (AMD EPYC), summing to 51 s.", "r²SCAN relaxation (12 atoms, 98 k-points, 5 steps): 24 s on 4 vCPUs (AMD EPYC).", "r²SCAN DFPT electron–phonon coupling with its ground state, Boltzmann resistivity and Eliashberg equations (12 atoms, 72 k-points, 9-point q-mesh, 1,944-point fine k- and q-mesh): 33 min on 60 vCPUs (Intel Xeon).", "Together these used 33 vCPU-hours."]}}